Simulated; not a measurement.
{"formula": "LuTaO4", "space_group": "I4_1/a", "property": "point defect", "of": {"defect": "Mg on Lu's site"}, "method": {"name": "HSE06 supercell at one k-point, with the atoms held where r²SCAN left them after a search in PBEsol, and corrected for its size", "program": "VASP 6.6.1, with our DFT code for the band gap and the permittivities, and pydefect 0.10.1 for the correction"}, "notes": ["Charges from +1 to −1 were calculated, in a supercell of 60 atoms whose images lie 9.7 Å apart. There, at one mean-value k-point, away from Γ, VASP relaxed ten defect structures with PBEsol, and then, with r²SCAN, the best at each charge that the defect held. A relaxation stops, often at its first step in the second functional, once it is predicted to gain under 4 meV more in the first or 8 meV in the second, and that gain is counted. One that runs out of steps may have up to 50 meV left. The size correction (after Kumagai and Oba) uses a static permittivity of 16 to 25 by axis.", "This Mg has no valence electron left to give once the defect's charge is −1, so at +1 the further holes are on the host's atoms. Only the nearest neighbours are listed, so longer bonds may be left out.", "In such a compound of Ta, HSE06's gap may be too wide as well as too narrow, and the levels' depths err with it.", "The remaining notes are on the crystal's structure and ground state.", "In a wide-gap oxide of Ti, V, Nb, Ta, Mo or W, the gap in r²SCAN is typically 0 to 15% below the measured edge of absorption, by our tests."], "caution": "Some of these results are doubtful; see the notes after them.", "structure": {"origin_choice": 2, "cell": {"a": 5.134, "c": 10.794}, "sites": [["Lu", "4a", 0, 0.25, 0.125], ["Ta", "4b", 0, 0.25, 0.625], ["O", "16f", 0.1848, 0.0007, 0.2834]], "relaxed_in": "r²SCAN", "starting_structure": "a guess, made by putting other elements into another crystal's structure, and relaxing or resizing it with learned potentials"}, "values": {"host_band_gap_eV": 6.01, "stable_charges": [1, -1], "transition_levels": [{"charges": "+1/-1", "above_valence_band_eV": 1.16, "below_conduction_band_eV": 4.85}]}, "ground_state": {"method": "r²SCAN", "program": "our DFT code", "energy_above_hull_meV_per_atom": 14, "magnetic_order": "none"}, "notes_on_the_results": {"notes": ["VASP then ran HSE06 on three of the defect's structures and on the perfect cell, with the atoms held. Those are the states that were stable in r²SCAN or might become so, and the hybrid hasn't tested any other charge. The valence-band top is the perfect cell's highest level, moved by r²SCAN's step from its k-point to the true top, and the gap of 6.0 eV is HSE06's by our DFT code. These values leave out spin–orbit coupling, which narrows the ground state's gap by 0.05 eV.", "As the Fermi level rises through the gap, the defect's charge goes from +1 to −1. (+1/−1) lies 1.16 eV above the valence-band top and 4.85 eV below the conduction-band bottom. It takes more than one electron at once (negative U), and there the charge 0 lies 0.58 eV higher.", "Counting from the valence-band top, the study from r²SCAN's energies, in the same gap, has (+1/−1) at 1.01 eV.", "At a charge of −1, it has 8 O at 2.26 to 2.37 Å, where Lu had 8 O at 2.29 to 2.34 Å. At a charge of +1, it has 6 O at 2.08 to 2.24 Å, where Lu had 8 O at 2.29 to 2.34 Å (of which 2 O are now 2.55 to 2.81 Å away), and lies 0.4 Å off the site, and one O atom has moved 1.1 Å off its site, and two O have formed a bond of 1.49 Å.", "At a charge of +1, HSE06 leaves a force of 1.1 eV/Å, net of any in the perfect cell, on an atom, so that state might gain up to some tenths of an eV by relaxing.", "The remaining notes are on the crystal's structure and ground state.", "The crystal lies 14 meV per atom above another structure of this formula, one from the Materials Project in space group P2/c."], "on_the_method": {"known_error": "Only two deep acceptors' levels were checked, which were 0.06 and 0.13 eV deeper than measured."}}, "run_times": {"this_property": ["Our DFT code, r²SCAN single point (12 atoms, 75 k-points): 9 s on 4 vCPUs (Intel Xeon).", "Our DFT code, HSE06 single point with band energies (12 atoms, 32 k-points, bands at 2 k-points): 15 s on 16 vCPUs (AMD EPYC).", "Our DFT code, r²SCAN single point with band energies (12 atoms, 128 k-points, bands at 4 k-points): 12 s on 4 vCPUs (Intel Xeon).", "Our DFT code, r²SCAN DFPT Γ-point phonons, permittivity and Born charges with their ground state (12 atoms, 75 k-points, further k-points of its own for the field's response): 17 s on 16 vCPUs (AMD EPYC).", "pydefect, finite-size charge corrections, 20 runs: 1 to 3 s each on 4 vCPUs, summing to 46 s.", "Its runs, timed or not, include those on the perfect crystal, and the semilocal search for the defect's structures."]}}